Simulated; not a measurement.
{"formula": "Sc2Si2O7", "space_group": "C2/m", "property": "core-level binding energy in X-ray photoemission", "of": {"line": "O 1s"}, "method": {"name": "HSE06 without the valence electrons' spin–orbit coupling, with a core electron taken out of one atom in a supercell of 55 atoms, and the valence electrons relaxed (ΔSCF)", "program": "dft", "known_error": "In our tests without moments, this calculation in HSE06 missed 25 measured lines of B to Ti by 0.45 eV on average, mostly on the low side."}, "notes": ["The hole leaves the supercell charged. The DFT code adds 0.72 eV for its periodic images, with the electrons' permittivity of 3.2 to 3.5 that it gives in r²SCAN.", "Counted from the valence band's top, an energy tells as much of that top as of the atom's charge, and a spectrum that is counted from the Fermi level would lie higher.", "The sites of O are numbered as the structure lists them, and a value without a site is the mean over its atoms.", "The energies are the calculation's own, with no measured line to set their scale. In the supercell, the DFT code's search for a lower state of the electrons was off. Satellites, vibrations and surfaces are left out.", "The remaining notes are on the crystal's structure and ground state.", "The gap in r²SCAN is typically 20 to 30% too narrow, by our tests."], "values": {"binding_energy_from_the_valence_band_top_eV": 527.05, "binding_energy_from_the_valence_band_top_by_site_eV": {"O1": 527.63, "O2": 526.97, "O3": 526.94}, "counted_from": "the valence band's top"}, "structure": {"cell": {"a": 6.514, "b": 8.5, "c": 4.688, "beta": 102.81}, "sites": [["Sc", "4g", 0, 0.3097, 0], ["Si", "4i", 0.2239, 0, 0.408], ["O", "2c", 0, 0, 0.5], ["O", "4i", 0.3939, 0, 0.7204], ["O", "8j", 0.2359, 0.1575, 0.2131]], "relaxed_in": "r²SCAN", "starting_structure": "a measured one from the Crystallography Open Database"}, "ground_state": {"method": "r²SCAN", "program": "dft", "energy_above_hull_meV_per_atom": 0, "magnetic_order": "none"}, "notes_on_the_results": {"notes": ["The same calculation in plain r²SCAN gives a mean of 528.52 eV. Part of that difference is the core's own, and alike in all of the element's crystals."]}, "run_times": {"this_property": ["HSE06 single point (11 atoms, 30 k-points): 5 s on 16 vCPUs (AMD EPYC).", "r²SCAN DFPT permittivity and Born charges with their ground state (11 atoms, 80 k-points, 80-point k-mesh for the density and further k-points of its own for the field's response): 6 s on 16 vCPUs (AMD EPYC).", "pydefect, image-charge correction: 1 s on 4 vCPUs (AMD EPYC).", "HSE06 ΔSCF core-level binding energy from a ground state and a spin-polarised core-hole run, 3 runs (55 atoms, 6 k-points): 7.0 to 11 min each on 16 vCPUs (AMD EPYC), summing to 25 min.", "r²SCAN single point (11 atoms, 30 k-points): 5 s on 4 vCPUs (AMD EPYC).", "r²SCAN ΔSCF core-level binding energy from a ground state and a spin-polarised core-hole run, 3 runs (55 atoms, 6 k-points): 23 to 37 s each on 16 vCPUs (AMD EPYC), summing to 90 s.", "Together these used 7.2 vCPU-hours."]}}